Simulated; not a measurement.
{"formula": "C12H11CuIN3S2", "space_group": "P-1", "property": "Bader charges", "method": {"name": "r²SCAN+rVV10, with Bader's analysis of the density", "program": "our DFT code", "known_error": "In our tests on over 100 crystals, our DFT code's and VASP's mean charges of an element differed by 0.01 e in the median, and by about 0.3 e at most, in perchlorates, where our DFT code's match a calculation with all the electrons."}, "notes": ["Sites are numbered by element in the order of the structure's list, and are given only where an element's atoms differ by 0.05 e or more.", "A Bader charge is not an oxidation state: in a salt it's usually smaller, and in an alloy it also counts how the atoms share the space.", "Our own script averages the atoms' charges, and gives any maximum of the density on a bond between two like atoms of a non-metal or metalloid to those atoms.", "The values leave out spin–orbit coupling.", "The remaining notes are on the crystal's structure and ground state.", "r²SCAN binds monovalent Cu in halides too weakly against divalent Cu and the metal, by 0.3 to 0.5 eV for each Cu atom in our tests against measurement. So it makes the real CuCl, CuBr and CuI unstable, and halides with less Cu too stable.", "r²SCAN+rVV10 puts Cu's and Ag's filled d levels too high, so such a compound's gap is typically 0.6 to 1.1 eV too narrow, and can close."], "structure": {"cell": {"a": 8.606, "b": 8.742, "c": 10.524, "alpha": 94.1, "beta": 97.37, "gamma": 106.29}, "sites": [["Cu", "2i", 0.0424, 0.4697, 0.1122], ["C", "2i", 0.0953, 0.8436, 0.7954], ["C", "2i", 0.1129, 0.6286, 0.6655], ["C", "2i", 0.1405, 0.9468, 0.7041], ["C", "2i", 0.157, 0.7221, 0.568], ["C", "2i", 0.1696, 0.8854, 0.587], ["C", "2i", 0.3232, 0.7287, 0.2587], ["C", "2i", 0.3542, 0.4767, 0.2617], ["C", "2i", 0.4342, 0.3007, 0.6214], ["C", "2i", 0.4404, 0.7624, 0.9801], ["C", "2i", 0.4725, 0.7978, 0.3366], ["C", "2i", 0.5031, 0.1801, 0.136], ["C", "2i", 0.4949, 0.4654, 0.6603], ["N", "2i", 0.0798, 0.686, 0.7777], ["N", "2i", 0.2629, 0.5709, 0.221], ["N", "2i", 0.4568, 0.1346, 0.2286], ["H", "2i", 0.0681, 0.8876, 0.8866], ["H", "2i", 0.1024, 0.5014, 0.6549], ["H", "2i", 0.1488, 0.0723, 0.7241], ["H", "2i", 0.1807, 0.6684, 0.4791], ["H", "2i", 0.2476, 0.8025, 0.2241], ["H", "2i", 0.3034, 0.3494, 0.2305], ["H", "2i", 0.3451, 0.647, 0.9569], ["H", "2i", 0.4282, 0.5486, 0.6309], ["H", "2i", 0.3887, 0.8479, 0.0272], ["H", "2i", 0.457, 0.2523, 0.9541], ["H", "2i", 0.4873, 0.0737, 0.6378], ["S", "2i", 0.2225, -0.0001, 0.4591], ["S", "2i", 0.2392, 0.2287, 0.5253], ["I", "2i", 0.1047, 0.3075, 0.9143]], "relaxed_in": "r²SCAN+rVV10", "starting_structure": "a measured one from the Crystallography Open Database"}, "values": {"mean_charges_e": {"Cu": 0.55, "C": 0.22, "N": -1.32, "H": 0.1, "S": 0.11, "I": -0.54}, "charges_of_unlike_sites_e": {"C1": 0.52, "C2": 0.53, "C3": 0.0, "C4": -0.01, "C5": -0.2, "C6": 0.52, "C7": 0.53, "C8": -0.2, "C9": 0.04, "C10": 0.0, "C11": 0.94, "C12": -0.01}, "mean_basin_volumes_Å3": {"Cu": 13.7, "C": 10.7, "N": 16.5, "H": 6.5, "S": 25.2, "I": 50.5}}, "ground_state": {"method": "r²SCAN+rVV10", "program": "our DFT code", "energy_above_hull_meV_per_atom": 252, "magnetic_order": "none"}, "notes_on_the_results": {"notes": ["The basins leave out 3% of the cell, where the density is under 0.001 electrons per bohr³.", "The remaining notes are on the crystal's structure and ground state.", "Its volume ends 5% smaller than in the measured structure from which it began. The calculation leaves out thermal and zero-point expansion."]}, "run_times": {"this_property": ["Our DFT code, r²SCAN+rVV10 single point with Bader charges (60 atoms, 64 k-points): 56 s on 16 vCPUs (AMD EPYC)."]}}